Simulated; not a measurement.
{"formula": "Rb3As2Br9", "space_group": "P-3m1", "property": "electric field gradients and quadrupole couplings", "method": {"name": "r²SCAN+rVV10", "program": "dft", "known_error": "In our tests on 74 crystals, 83 quadrupole couplings of various elements lay typically 10% from the measured ones, and within 25% four times in five, though small ones can be far off."}, "notes": ["The gradients are for atoms at rest. Vzz is the tensor's principal value of largest size. A coupling is the size of eQVzz/h, for the isotope's tabulated quadrupole moment Q (Stone, IAEA, INDC(NDS)-0833, 2021). A site's number counts its element's sites in the structure's order.", "The remaining notes are on the crystal's structure and ground state.", "The gap of a halide in r²SCAN+rVV10 is typically 25 to 35% too narrow, by our tests."], "values": {"sites": {"Rb1": {"Vzz_1e21_V_per_m2": 0.77, "asymmetry": 0.0, "isotope": "87Rb", "quadrupole_coupling_size_MHz": 2.48, "highest_NQR_line_MHz": 1.24}, "Rb2": {"Vzz_1e21_V_per_m2": -0.33, "asymmetry": 0.0, "isotope": "87Rb", "quadrupole_coupling_size_MHz": 1.06, "highest_NQR_line_MHz": 0.532}, "As": {"Vzz_1e21_V_per_m2": -2.82, "asymmetry": 0.0, "isotope": "75As", "quadrupole_coupling_size_MHz": 21.2, "highest_NQR_line_MHz": 10.6}, "Br1": {"Vzz_1e21_V_per_m2": 32.1, "asymmetry": 0.01, "Vzz_axis": "towards a neighbouring As", "isotope": "79Br", "quadrupole_coupling_size_MHz": 240, "highest_NQR_line_MHz": 120}, "Br2": {"Vzz_1e21_V_per_m2": 40.4, "asymmetry": 0.01, "Vzz_axis": "towards a neighbouring As", "isotope": "79Br", "quadrupole_coupling_size_MHz": 301, "highest_NQR_line_MHz": 151}}}, "structure": {"cell": {"a": 7.51, "c": 9.24}, "sites": [["Rb", "1a", 0, 0, 0], ["Rb", "2d", "1/3", "2/3", 0.3224], ["As", "2d", "1/3", "2/3", 0.8095], ["Br", "3e", 0.5, 0, 0], ["Br", "6i", 0.171, 0.829, 0.6646]], "relaxed_in": "r²SCAN+rVV10", "starting_structure": "a calculated one, made by putting other elements into a structure from the Materials Project or the Crystallography Open Database and relaxing it with the learned potential PET-OMat"}, "ground_state": {"method": "r²SCAN+rVV10", "program": "dft", "energy_above_hull_meV_per_atom": 0, "magnetic_order": "none"}, "notes_on_the_results": {"notes": ["By Löwdin's projections, Br1's p orbital along the axis of Vzz holds 1.59 electrons, and the two across it 1.95 each on average; Br2's p orbital along the axis of Vzz holds 1.51 electrons, and the two across it 1.93 each on average. These counts move charge from anions to cations, so they compare only between sites with like neighbours, and to about 0.03 electron. In our tests such counts followed large changes of a gradient, but not always those of about 10%."]}, "run_times": {"this_property": ["r²SCAN+rVV10 single point with electric field gradients (14 atoms, 100 k-points): 30 s on 4 vCPUs (Intel Xeon).", "r²SCAN+rVV10 single point (14 atoms, 100 k-points): 52 s on 4 vCPUs (Intel Xeon).", "Together these used 5.5 vCPU-minutes."]}}